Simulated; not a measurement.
{"formula": "Pd9CuIn2", "space_group": "P4/mmm", "property": "orbital make-up of the electronic states", "method": {"name": "r²SCAN, with Löwdin's projections of the states", "program": "our DFT code", "known_error": "In our tests on 61 crystals, our DFT code and VASP agreed within 0.05 eV on a centre and 1 point on a share nine times in ten, but another choice of orbitals often changes a share by 10 to 60% of itself, and typically moves a centre by 0.1 eV, or by 0.3 for an early metal's d and 0.7 for a metal's p."}, "notes": ["Our DFT code projects the states on free atoms' orbitals, made orthogonal by Löwdin's method, and our own script averages over energy, so counts and shares are approximate.", "A shell's centre is the mean energy of the middle 80% of its filled states, over all its element's atoms, and its marks are the means around their 10% and 90% points. Its count includes its share of the bonds, so a formally empty shell has one too.", "Energies are from the Fermi level, and states are counted down to −12 eV, or −17 for In 5s and In 5p. A shell may have gaps between its marks, so its centre is a mean and needn't be a level. Weight in a distant band can pull a mark far out, and the centre too.", "Densities of states are of both spins, and are converged to about 5%, except beside narrow peaks and in dips. Those at the Fermi level are averaged over about 0.1 eV, so beside a steep edge they take in its tail.", "The rest of the states lies in shells that aren't named, such as most elements' outer s, or in no orbital, as between the atoms. Most metals' empty p shells aren't projected on, so their neighbours' counts and shares take in part of that weight.", "These states are calculated without spin–orbit coupling, which would split In 5p."], "structure": {"cell": {"a": 4.018, "c": 11.428}, "sites": [["Pd", "1a", 0, 0, 0], ["Pd", "2e", 0, 0.5, 0.5], ["Pd", "2g", 0, 0, 0.3273], ["Pd", "4i", 0, 0.5, 0.1567], ["Cu", "1c", 0.5, 0.5, 0], ["In", "2h", 0.5, 0.5, 0.3278]], "relaxed_in": "r²SCAN", "starting_structure": "a calculated one from the Alexandria database"}, "values": {"filled_shells": {"Pd 4d": {"electrons_per_atom": 9.4, "centre_eV": -2.58, "lower_mark_eV": -4.4, "upper_mark_eV": -0.8}, "Cu 3d": {"electrons_per_atom": 9.7, "centre_eV": -2.24, "lower_mark_eV": -3.8, "upper_mark_eV": -1.0}, "In 5s": {"electrons_per_atom": 1.1, "centre_eV": -6.22, "lower_mark_eV": -7.9, "upper_mark_eV": -1.0}, "In 5p": {"electrons_per_atom": 1.9, "centre_eV": -3.71, "lower_mark_eV": -5.7, "upper_mark_eV": -1.2}}, "states_at_the_fermi_level_per_eV_per_atom": 0.79, "mean_states_per_eV_per_atom_in_ranges_from_the_fermi_level": {"−1.5 to 0 eV": 1.44, "−0.3 to 0 eV": 0.9, "0 to 0.3 eV": 0.61, "0 to 1.5 eV": 0.31}, "shares_at_the_fermi_level_percent": {"Pd 4d": 78, "In 5p": 4, "In 5s": 4, "Cu 3d": 3, "the rest": 12}, "states_at_the_fermi_level_per_eV_per_atom_of_its_element": {"Pd 4d": 0.82, "Cu 3d": 0.27, "In 5s": 0.17, "In 5p": 0.19}}, "ground_state": {"method": "r²SCAN", "program": "our DFT code", "energy_above_hull_meV_per_atom": 38, "magnetic_order": "none"}, "notes_on_the_results": {"notes": ["Within 1.5 eV of the Fermi level the density of states, per eV and atom and averaged over about 0.1 eV, is highest (2.33) at the lower end of that range. Within 1.5 eV of the Fermi level it is lowest (0.18) at +1.00 eV."]}, "run_times": {"this_property": ["Our DFT code, r²SCAN single point with density of states (12 atoms, 243 k-points, 1,536-point k-mesh for the density of states): 13 s on 16 vCPUs (AMD EPYC)."]}}